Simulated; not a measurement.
{"formula": "Ba2Bi2O5", "space_group": "P2_1/c", "property": "point defect", "of": {"defect": "Sn on Bi's site"}, "method": {"name": "r²SCAN supercell at one k-point, searched from several starting structures in PBEsol, relaxed in VASP, given its energies by single points in our DFT code, corrected for its size, and set against HSE06's band edges, with VASP's changes of energy in a larger supercell of 108 atoms", "program": "VASP 6.6.1 for the supercells' structures, with our DFT code for their energies, our DFT code for the band edges and the permittivity, and pydefect 0.10.1 for the correction", "known_error": "Twenty donors' levels were 0.15 eV from measured ones on average, but the seven deeper than 0.1 eV were 0.4 off and the worst 1.4; formation energies were 0.5 eV off for Schottky and Frenkel pairs, nearly all in halides, and a like calculation of neutral oxygen vacancies was 0.8 eV off; those tests had no larger supercell. All those tests but the oxygen vacancies' had VASP's energies for the supercells, and not our DFT code's. The cells weren't relaxed again in our DFT code, which would usually change the energies only slightly. A capture's relaxation and emission peak are more sensitive to that."}, "notes": ["Charges from +1 to −1 were calculated, in a supercell of 54 atoms whose images lie 9.7 Å apart. There, at one mean-value k-point, away from Γ, VASP relaxed twelve defect structures with PBEsol, and then, with r²SCAN, the best at each charge that the defect held. A relaxation stops, often at its first step in the second functional, once it is predicted to gain under 4 meV more in the first or 8 meV in the second, and that gain is counted. One that runs out of steps may have up to 50 meV left. The size correction (after Kumagai and Oba) uses a static permittivity of 16 to 69 by axis.", "Only the nearest neighbours are listed, so longer bonds may be left out. In such a compound of Bi, HSE06's gap may be too wide as well as too narrow, and the levels' depths err with it. The edges' error also passes into the formation energies of charged states, and of those with a shallow or localised carrier.", "The remaining notes are on the crystal's structure and ground state.", "With spin–orbit coupling a gap in r²SCAN is usually too narrow, so it needn't be nearer the real one than the gap without."], "caution": "The crystal's structure or ground state is in some doubt; see the notes after the results.", "structure": {"cell": {"a": 7.415, "b": 7.543, "c": 6.167, "beta": 100.4}, "sites": [["Ba", "4e", 0.3664, 0.0759, 0.2243], ["Bi", "4e", 0.1293, 0.6199, 0.2298], ["O", "2a", 0, 0, 0], ["O", "4e", 0.3089, 0.7313, 0.961], ["O", "4e", 0.3138, 0.0874, 0.7567]], "relaxed_in": "r²SCAN", "starting_structure": "a calculated one from the Materials Project"}, "values": {"host_band_gap_eV": 2.94, "stable_charges": [1, -1], "transition_levels": [{"charges": "+1/-1", "above_valence_band_eV": 1.88, "below_conduction_band_eV": 1.05}], "formation_energy_with_fermi_level_at_valence_band_top_eV": {"+1": -0.44, "0": 1.82, "-1": 3.32}, "formation_energy_with_fermi_level_in_mid_gap_eV": 1.03, "growth_for_these_energies": {"favours_the_defect": "most", "chemical_potentials_from_elements_at_0_K_eV": {"Sn": -1.77, "Bi": 0.0}, "in_equilibrium_with": ["elemental Bi", "solid Ba₄Sn₃O₁₀ (structure by analogy)"]}, "capture_of_a_carrier": {"charge_before": -1, "captures": "hole", "zero_phonon_line_eV": 1.5, "relaxation_energy_eV": null, "mean_phonon_energy_meV": null, "huang_rhys_factor": null, "classical_barrier_to_nonradiative_capture_eV": null, "emission_peak_if_radiative_eV": null, "emission_width_at_300_K_eV": null}}, "ground_state": {"method": "r²SCAN", "program": "our DFT code", "energy_above_hull_meV_per_atom": 0, "magnetic_order": "none"}, "notes_on_the_results": {"notes": ["Aligned by the mean electrostatic potential, HSE06's valence-band top lies 0.47 eV below r²SCAN's, and its conduction-band bottom 0.16 eV above r²SCAN's, whose gap is 2.31 eV with the supercell's settings. These values leave out spin–orbit coupling, which narrows the ground state's gap by 0.12 eV. Unless it is said below, a deep level stays put while those edges move, so its depth changes by that edge's shift.", "The formation energies and levels are from single points in our DFT code with r²SCAN, at the same k-point, on the structures that VASP relaxed: the perfect cell's and the defect's at charges of +1, 0 and −1. The elements' energies are our DFT code's too, as the chemical potentials are. The structures, the spins, the orbitals that decide which states count, the changes in the larger supercell and the relaxation that follows a capture are VASP's. So are r²SCAN's own gap and band edges above, and the energy by which the perfect crystal traps a carrier, which therefore compares only roughly with the energies here.", "With r²SCAN, VASP also relaxed the states that are stable or nearly so in a larger supercell, of 108 atoms whose images lie 12.9 Å apart, and corrected them likewise. That changed their energies by −0.06 eV at +1, +0.02 eV at 0 and −0.02 eV at −1. The results include those changes, while the structures, the relaxation that follows a capture and any other state's energy are the first cell's. Counting from the valence-band top, the first cell alone gave (+1/−1) at 1.86 eV.", "The level (+1/−1) takes more than one electron at once (negative U), and there the charge 0 lies 0.38 eV higher.", "At a charge of −1, it has 4 O at 2.02 to 2.54 Å, where Bi had 4 O at 2.06 to 2.45 Å. At a charge of +1, it has 5 O at 2.01 to 2.17 Å, where Bi had 4 O at 2.06 to 2.45 Å, and lies 0.3 Å off the site, and one O atom has moved 1.1 Å towards the defect's site.", "At a charge of −1 the defect can capture a hole from the valence-band top, which frees 1.50 eV. The energy that the atoms then give to phonons is uncertain, since before they move the captured carrier may lie partly in a band, so it isn't given, and nor is what follows from it. Any error in HSE06's gap passes into these energies. This capture is at the level (0/−1), 1.50 eV above the valence-band top and 1.43 eV below the conduction-band bottom. That isn't among the levels above, since the state at a charge of 0 misses being stable by 0.38 eV where it comes nearest. In that state, with one unpaired electron and 69% of the atoms' spin on one Sn and two O, it has 4 O at 1.98 to 2.25 Å, where Bi had 4 O at 2.06 to 2.45 Å. The hole is taken from its band's edge, though by this method it first traps itself in this crystal, by 0.38 eV, which would lower the zero-phonon line by as much.", "O₂ is taken as no richer than at 1000 K and 1 bar, and all else is at 0 K. With the Fermi level less than 0.44 eV above the valence-band top its energy is below zero, so it would form until it had pushed the Fermi level back.", "The remaining notes are on the crystal's structure and ground state.", "Learned potentials relaxed some other structures of this formula and put them higher, and DFT didn't calculate them, so one may still be lower.", "Without spin–orbit coupling, a wide gap in r²SCAN of an oxide of Bi is typically within about 10% of the measured edge of absorption."]}, "run_times": {"this_property": ["Our DFT code, r²SCAN single point, 5 runs: from 12 s (18 atoms, 36 k-points) to 79 s (54 atoms, 1 k-point, spin-polarised) on 4 vCPUs, summing to 3.0 min.", "Our DFT code, HSE06 single point with band energies (18 atoms, 36 k-points, bands at 6 k-points): 2.6 min on 16 vCPUs (AMD EPYC).", "Our DFT code, r²SCAN single point with band energies (18 atoms, 60 k-points, bands at 4 k-points): 21 s on 4 vCPUs (AMD EPYC).", "Our DFT code, r²SCAN DFPT Γ-point phonons, permittivity and Born charges with their ground state (18 atoms, 48 k-points, further k-points of its own for the field's response): 74 s on 16 vCPUs (AMD EPYC).", "Our DFT code, r²SCAN DFPT Γ-point phonons with their ground state (18 atoms, 160 k-points): 1.9 min on 16 vCPUs (AMD EPYC).", "pydefect, finite-size charge corrections, 14 runs: 3 s each on 4 vCPUs (AMD EPYC), summing to 42 s.", "Its runs, timed or not, include those on the perfect crystal, and any on an element, but not those behind its hull of competing phases."]}}